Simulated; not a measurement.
{"material": "amorphous SiO₂/largely crystalline HfO₂ with an oxide layer of 50% Sr and 50% Zr, at 10.9×10¹⁴ cations/cm²", "family": "thinner and thicker dipole layers between amorphous silica and largely crystalline hafnia", "design": {"dopant": "Zr", "codopant": "Sr", "share": 50, "cations": 12}, "added_cations_1e14_per_cm2": {"Sr": 5.44, "Zr": 5.44}, "method": "Learned potentials made this structure. NEP89 quenched the two films, and PET-MAD relaxed them, and then, with every mass set to 25 u, melted the middle of the stack at 5000 K, held it at 3200 K for 4.5 ps, cooled it to 1400 K in 9 ps and then to 100 K, and relaxed it. r²SCAN at 500 eV (PAW, Γ point, dipole correction) then relaxed it for up to 12 steps, towards 0.12 eV/Å. Atoms tagged 0 stayed where the potentials put them, and those tagged 2 moved as one body. The undoped stacks' and crystalline oxides' values were calculated beforehand in the DFT code, with the same PAW files. A threshold shift is the vacuum step of a blank, which is the same stack with a layer of HfO₂, less this stack's. The blank's layer has as many cations as this one. What HSE06 adds to the blank is taken from a blank with eight. No cell was tested for whether bonds still join the silica to the hafnia.", "check_against_measurements": "At this dose the method failed its check. With La, Al and Y, mean shifts from the blank were 0.37 V off, where predicting no shift gives 0.29, though the three came out in the measured order. From the stack with no layer, which wasn't the check's zero, they were 0.20 V off. The measured values were interpolated or scaled from other doses, and the other elements and quantities are unchecked at this one. Measured with Sr alone, in other stacks: the most negative of five caps of unknown dose (Kirsch et al., Applied Physics Letters, 2008), whose shifts were 0.25 to 0.6 V in size (Sivasubramani et al., VLSI Symposium 2007). No measured shift was compared for Zr.", "limits": "There is no silicon channel, gate metal or fixed charge, and the layer was put at the interface by hand. The potentials have no explicit long-range electrostatics. PET-MAD's energies favour large dipoles more than r²SCAN's do, so it probably exaggerates differences between layers. The slab's free faces can set its gap. The melt's height is fixed by an assumed volume for each oxide, which the added thickness mostly repeats.", "note": "This is one small glass. Its step scatters from glass to glass by 0.6 to 1.2 V, depending on the layer, so only the mean of many is a prediction. A state's shares are as the DFT code divides it among the atoms, and another division would give other shares.", "zero_of_the_shifts": "The blank only adds HfO₂ to HfO₂, which should shift nothing, yet its vacuum step lies 0.41 ± 0.05 V from that of the stack with no layer, for an unknown cause. So the zero of these shifts is unsure by about that much, and those from the blank were mostly more negative than the measured ones.", "threshold_shift_of_all_cells_V": {"mean": -0.906, "standard_error": 0.074, "cells": 127, "mean_from_the_stack_with_no_layer": -0.501}, "r2SCAN": {"vacuum_step_hafnia_less_silica_eV": -0.178, "slab_gap_eV": 4.134, "highest_filled_state_shares": {"O": 0.95, "Si": 0.0, "Hf": 0.05, "Sr": 0.0, "Zr": 0.0}, "lowest_empty_state_shares": {"O": 0.43, "Si": 0.02, "Hf": 0.03, "Sr": 0.06, "Zr": 0.45}, "threshold_shift_V": -1.386, "largest_force_left_eV_per_angstrom": 0.104, "dopants": {"Sr": {"effective_coordination_number": 5.68, "oxygen_bond_angstrom": 2.575, "share_of_its_oxygens_on_Si": 0.57, "share_of_its_oxygens_on_Hf": 0.25}, "Zr": {"effective_coordination_number": 4.88, "oxygen_bond_angstrom": 2.056, "share_of_its_oxygens_on_Si": 0.42, "share_of_its_oxygens_on_Hf": 0.38}}, "Si_O_Si_bridges": 41, "oxygens_on_one_Si": 14, "O_O_bonds": 0}, "structure_from_the_learned_potentials": {"cell_angstrom": [10.5, 10.5, 31.0], "elements": "O O O O O O Si O O O O O Si Si O O Si O O Si O O Si Si O O O Si O Si Si O O O O O Si O O O Si O O Si Si Si O Si Si Si Si Si O O Si Si O O O O O Si O O Si O O O O O O O Hf O Hf Hf O Hf Hf Hf O Hf O O O O O O O Hf Hf O Hf Hf O O O O Hf O O O Hf O O O O Hf O O O O O Hf O O O Hf Hf Hf O Hf O O O Hf Hf O O O O O O O O O O Hf Hf O O O Hf O O O O O Sr O Sr Sr O Sr O Zr O O Zr Sr O Zr O Zr O O O Zr Sr O O Zr O O", "tags": "110111010000111101000011111101010110011010100010111110011111100110000001211121212222122121212111212211212112111221112111122221221122122221211122111111111111111111111111111111", "positions_angstrom": [[6.47, 3.776, 11.284], [1.204, 8.68, 11.617], [5.738, 10.232, 6.539], [5.741, 7.462, 13.889], [1.32, 7.02, 14.763], [9.304, 10.391, 13.745], [6.43, 6.566, 7.767], [8.626, 4.898, 10.359], [1.25, 0.537, 7.652], [0.655, 1.933, 5.532], [3.642, 8.702, 6.977], [6.142, 5.999, 9.289], [4.879, 3.576, 11.282], [4.903, 6.428, 10.221], [10.056, 1.216, 9.33], [7.465, 8.886, 12.751], [0.728, 7.141, 8.168], [0.903, 0.624, 11.954], [9.621, 7.134, 5.622], [8.644, 1.46, 8.506], [10.139, 5.967, 7.926], [3.02, 0.403, 5.859], [4.997, 6.554, 14.972], [1.334, 3.179, 15.205], [9.839, 5.541, 15.624], [8.755, 2.77, 12.011], [7.644, 6.262, 12.366], [2.127, 5.913, 13.869], [0.461, 9.756, 5.426], [6.592, 7.504, 12.524], [0.999, 1.764, 8.689], [4.258, 5.012, 10.719], [2.16, 6.698, 7.516], [10.211, 6.346, 11.883], [2.204, 1.914, 9.69], [4.944, 6.432, 7.053], [1.363, 0.512, 6.036], [7.834, 2.465, 9.467], [10.429, 2.488, 14.673], [7.773, 0.113, 8.28], [3.602, 1.079, 9.824], [8.379, 9.39, 6.11], [5.946, 5.266, 15.258], [7.14, 9.61, 7.167], [4.124, 10.233, 6.916], [3.674, 7.267, 7.688], [7.5, 9.403, 15.476], [10.28, 2.947, 6.516], [8.755, 6.353, 11.081], [10.274, 7.081, 15.384], [2.105, 10.024, 11.94], [7.991, 3.437, 10.8], [1.095, 7.058, 9.748], [0.056, 8.493, 7.573], [9.87, 8.713, 6.12], [8.351, 9.117, 14.168], [10.339, 4.417, 19.69], [9.298, 7.786, 14.283], [4.364, 3.346, 12.785], [1.556, 4.438, 14.183], [2.458, 2.01, 14.938], [9.252, 5.818, 6.569], [8.962, 2.128, 7.054], [5.465, 7.427, 11.373], [1.055, 7.078, 11.356], [9.746, 4.379, 5.926], [3.961, 7.389, 9.283], [6.796, 8.162, 7.83], [7.65, 5.815, 6.975], [4.055, 0.388, 8.41], [0.745, 3.134, 7.832], [3.287, 10.365, 10.877], [5.115, 6.736, 24.043], [1.616, 5.809, 18.11], [5.134, 0.51, 19.996], [8.566, 5.786, 20.241], [5.114, 2.852, 25.517], [6.886, 8.488, 21.432], [3.364, 4.148, 25.147], [1.638, 0.517, 20.277], [1.615, 2.852, 25.519], [6.866, 9.399, 25.144], [10.365, 0.369, 23.758], [6.865, 2.898, 23.562], [1.304, 3.473, 16.788], [5.117, 8.104, 25.514], [5.114, 0.044, 25.569], [1.509, 4.263, 21.654], [3.363, 2.897, 23.562], [1.538, 5.723, 20.226], [3.365, 9.398, 25.144], [8.682, 9.558, 21.33], [6.862, 4.148, 25.146], [10.293, 3.077, 21.435], [5.175, 9.586, 21.616], [5.125, 4.279, 21.768], [3.365, 0.37, 23.755], [10.323, 6.941, 20.056], [8.613, 6.734, 24.045], [10.368, 8.148, 23.558], [0.298, 9.54, 19.702], [10.316, 1.643, 20.017], [10.365, 9.396, 25.146], [1.647, 1.776, 21.913], [3.366, 5.62, 23.757], [1.655, 7.011, 21.885], [5.094, 1.746, 21.735], [1.614, 6.734, 24.042], [8.542, 1.748, 21.879], [8.519, 5.835, 18.178], [3.37, 4.68, 19.992], [8.615, 8.103, 25.515], [8.614, 0.045, 25.574], [6.858, 3.104, 21.429], [3.276, 7.211, 19.866], [4.195, 3.479, 16.661], [10.366, 2.896, 23.565], [8.558, 0.525, 19.911], [10.425, 8.382, 21.444], [3.358, 3.261, 21.498], [1.655, 0.788, 18.109], [5.116, 1.485, 24.044], [3.366, 8.147, 23.56], [1.614, 5.294, 25.57], [5.114, 5.294, 25.571], [5.134, 5.777, 20.272], [1.615, 1.484, 24.046], [8.616, 2.853, 25.519], [4.556, 0.906, 17.878], [8.627, 4.273, 21.635], [8.611, 5.294, 25.573], [6.863, 5.62, 23.757], [1.622, 9.567, 21.799], [6.868, 8.149, 23.559], [1.614, 8.102, 25.513], [6.867, 0.372, 23.756], [1.616, 0.043, 25.572], [3.382, 8.513, 21.474], [10.364, 4.148, 25.148], [3.374, 9.955, 19.981], [5.072, 7.064, 21.881], [8.604, 7.069, 21.939], [8.617, 1.485, 24.047], [10.362, 5.62, 23.759], [6.927, 1.827, 19.776], [3.232, 2.066, 19.839], [6.788, 4.552, 19.935], [5.061, 6.055, 18.247], [3.485, 9.866, 15.775], [3.678, 5.761, 14.369], [9.255, 9.983, 11.144], [8.461, 4.15, 13.965], [8.629, 7.743, 10.348], [6.565, 4.155, 17.54], [4.451, 7.546, 16.108], [3.075, 2.224, 17.813], [2.334, 8.64, 17.483], [10.096, 7.904, 16.762], [0.746, 0.7, 14.026], [7.534, 8.177, 17.683], [2.535, 10.014, 13.498], [10.065, 4.649, 17.547], [6.514, 2.651, 14.995], [0.492, 9.568, 17.612], [6.915, 7.111, 19.996], [0.769, 10.265, 15.73], [6.744, 9.773, 19.637], [3.246, 6.907, 17.819], [8.365, 1.194, 15.984], [4.596, 2.23, 10.362], [8.81, 3.288, 17.069], [4.828, 3.499, 14.754], [2.183, 6.355, 12.301], [8.988, 10.4, 18.007]]}, "structure_after_r2SCAN": {"cell_angstrom": [10.5, 10.5, 31.0], "elements": "O O O O O O Si O O O O O Si Si O O Si O O Si O O Si Si O O O Si O Si Si O O O O O Si O O O Si O O Si Si Si O Si Si Si Si Si O O Si Si O O O O O Si O O Si O O O O O O O Hf O Hf Hf O Hf Hf Hf O Hf O O O O O O O Hf Hf O Hf Hf O O O O Hf O O O Hf O O O O Hf O O O O O Hf O O O Hf Hf Hf O Hf O O O Hf Hf O O O O O O O O O O Hf Hf O O O Hf O O O O O Sr O Sr Sr O Sr O Zr O O Zr Sr O Zr O Zr O O O Zr Sr O O Zr O O", "tags": "110111010000111101000011111101010110011010100010111110011111100110000001211121212222122121212111212211212112111221112111122221221122122221211122111111111111111111111111111111", "positions_angstrom": [[6.454, 3.772, 11.278], [1.149, 8.715, 11.611], [5.738, 10.232, 6.539], [5.681, 7.502, 13.871], [1.238, 7.094, 14.738], [9.208, 10.483, 13.653], [6.43, 6.566, 7.767], [8.576, 4.933, 10.315], [1.25, 0.537, 7.652], [0.655, 1.933, 5.532], [3.642, 8.702, 6.977], [6.142, 5.999, 9.289], [4.863, 3.572, 11.275], [4.893, 6.419, 10.214], [10.057, 1.212, 9.314], [7.394, 8.926, 12.707], [0.728, 7.141, 8.168], [0.834, 0.658, 11.893], [9.621, 7.134, 5.622], [8.644, 1.46, 8.506], [10.139, 5.967, 7.926], [3.02, 0.403, 5.859], [4.9, 6.638, 14.969], [1.212, 3.27, 15.184], [9.722, 5.652, 15.584], [8.774, 2.859, 12.007], [7.595, 6.295, 12.342], [2.045, 5.978, 13.858], [0.461, 9.756, 5.426], [6.541, 7.534, 12.516], [0.999, 1.764, 8.689], [4.248, 5.004, 10.692], [2.16, 6.698, 7.516], [10.156, 6.383, 11.851], [2.211, 1.926, 9.672], [4.944, 6.432, 7.053], [1.363, 0.512, 6.036], [7.842, 2.469, 9.468], [10.316, 2.574, 14.654], [7.773, 0.113, 8.28], [3.596, 1.079, 9.823], [8.379, 9.39, 6.11], [5.846, 5.355, 15.277], [7.14, 9.61, 7.167], [4.124, 10.233, 6.916], [3.674, 7.267, 7.688], [7.427, 9.502, 15.416], [10.28, 2.947, 6.516], [8.703, 6.379, 11.054], [10.185, 7.183, 15.349], [2.039, 10.068, 11.928], [7.982, 3.469, 10.789], [1.08, 7.087, 9.742], [0.056, 8.493, 7.573], [9.87, 8.713, 6.12], [8.283, 9.209, 14.114], [10.161, 4.592, 19.663], [9.242, 7.887, 14.217], [4.315, 3.361, 12.764], [1.45, 4.512, 14.146], [2.336, 2.103, 14.917], [9.252, 5.818, 6.569], [8.962, 2.128, 7.054], [5.425, 7.437, 11.358], [1.006, 7.114, 11.348], [9.746, 4.379, 5.926], [3.961, 7.389, 9.283], [6.796, 8.162, 7.83], [7.65, 5.815, 6.975], [4.055, 0.388, 8.41], [0.745, 3.134, 7.832], [3.248, 10.377, 10.875], [4.912, 6.964, 23.996], [1.43, 5.955, 18.074], [4.953, 0.688, 19.957], [8.376, 5.968, 20.213], [4.911, 3.08, 25.469], [6.701, 8.682, 21.378], [3.161, 4.376, 25.099], [1.446, 0.706, 20.238], [1.412, 3.08, 25.472], [6.663, 9.627, 25.097], [10.162, 0.597, 23.711], [6.661, 3.126, 23.515], [1.178, 3.598, 16.756], [4.914, 8.332, 25.467], [4.911, 0.272, 25.521], [1.306, 4.475, 21.629], [3.16, 3.125, 23.514], [1.345, 5.918, 20.204], [3.162, 9.626, 25.097], [8.506, 9.754, 21.249], [6.659, 4.376, 25.099], [10.105, 3.262, 21.388], [4.994, 9.795, 21.566], [4.935, 4.487, 21.733], [3.162, 0.598, 23.708], [10.125, 7.126, 20.012], [8.41, 6.962, 23.997], [10.165, 8.376, 23.511], [0.169, 9.683, 19.646], [10.122, 1.813, 19.966], [10.162, 9.624, 25.098], [1.45, 1.99, 21.858], [3.163, 5.849, 23.71], [1.47, 7.232, 21.828], [4.891, 1.959, 21.674], [1.411, 6.962, 23.995], [8.341, 1.947, 21.819], [8.352, 5.974, 18.134], [3.176, 4.886, 19.976], [8.412, 8.331, 25.468], [8.411, 0.273, 25.526], [6.664, 3.295, 21.388], [3.09, 7.407, 19.808], [4.061, 3.575, 16.621], [10.162, 3.124, 23.517], [8.355, 0.719, 19.843], [10.241, 8.582, 21.396], [3.16, 3.462, 21.452], [1.475, 0.931, 18.042], [4.913, 1.713, 23.997], [3.163, 8.375, 23.512], [1.411, 5.522, 25.522], [4.911, 5.522, 25.524], [4.952, 5.963, 20.248], [1.411, 1.712, 23.999], [8.413, 3.081, 25.472], [4.38, 1.027, 17.84], [8.442, 4.469, 21.603], [8.408, 5.522, 25.525], [6.66, 5.848, 23.71], [1.425, 9.787, 21.774], [6.665, 8.377, 23.512], [1.411, 8.33, 25.466], [6.664, 0.6, 23.709], [1.412, 0.271, 25.525], [3.19, 8.717, 21.427], [10.16, 4.376, 25.101], [3.182, 10.152, 19.952], [4.881, 7.284, 21.829], [8.402, 7.276, 21.888], [8.414, 1.713, 24.0], [10.159, 5.848, 23.711], [6.731, 2.025, 19.713], [3.019, 2.265, 19.779], [6.606, 4.738, 19.909], [4.874, 6.161, 18.212], [3.387, 9.994, 15.766], [3.597, 5.828, 14.35], [9.205, 9.978, 11.12], [8.369, 4.222, 13.972], [8.577, 7.758, 10.304], [6.443, 4.273, 17.548], [4.329, 7.654, 16.066], [2.905, 2.352, 17.764], [2.202, 8.772, 17.418], [9.99, 8.015, 16.717], [0.652, 0.8, 13.977], [7.435, 8.316, 17.645], [2.457, 10.105, 13.484], [9.922, 4.799, 17.539], [6.419, 2.735, 14.996], [0.366, 9.693, 17.58], [6.733, 7.298, 19.938], [0.627, 10.355, 15.66], [6.557, 9.957, 19.581], [3.079, 7.024, 17.78], [8.275, 1.301, 15.957], [4.6, 2.221, 10.356], [8.698, 3.404, 17.062], [4.743, 3.586, 14.745], [2.128, 6.395, 12.287], [8.836, 10.521, 17.973]]}, "run_times": ["melt and quench of 2 cells with the learned potential PET-MAD, 64 runs (174 atoms): 2,868 to 5,263 s each on 4 vCPUs (AMD EPYC, Intel Xeon).", "r²SCAN relaxation, 127 runs (174 atoms): 126 to 1,047 s each on 16 vCPUs (AMD EPYC, Intel Xeon).", "HSE06 single point, 4 runs (174 atoms): 421 to 773 s each on 16 vCPUs (AMD EPYC)."]}